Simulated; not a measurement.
{"formula": "MgMnSnO4", "space_group": "Imma", "property": "band gap and magnetic moments under pressure", "method": {"name": "r²SCAN+U (U = 1.7 eV on Mn), from cells of slightly less and more volume with the shape and atoms relaxed, at 0 K", "program": "dft", "known_error": "In our tests of r²SCAN on nine mostly stiff crystals without moments, the gap's dE/d ln V was on average 1.0 eV from the measured one and its dE/dP 7 meV per GPa, though a soft crystal's error per GPa can be many times that, and those tests say nothing of a magnet's slopes."}, "notes": ["The slopes leave out spin–orbit coupling, which can change them.", "The remaining notes are on the crystal's structure and ground state.", "In our tests on oxides of divalent Mn or Ni, the gap in r²SCAN with a U was mostly too narrow, by up to 1.8 eV.", "r²SCAN+U can choose the wrong magnetic order, or give one to a crystal that really has none."], "caution": "Some of these results are doubtful; see the notes after them.", "values": {"gap_slope_with_pressure_meV_per_GPa": 3.5, "gap_slope_with_log_volume_eV": -0.5, "least_direct_gap_slope_with_log_volume_eV": -0.5, "log_moment_slope_with_log_volume": 0.07, "hydrostatic_bulk_modulus_GPa": 142}, "structure": {"cell": {"a": 6.102, "b": 6.289, "c": 8.867}, "sites": [["Mg", "4e", 0, 0.25, 0.6399], ["Mn", "4c", 0.25, 0.25, 0.25], ["Sn", "4a", 0, 0, 0], ["O", "8h", 0, 0.0076, 0.2293], ["O", "8i", 0.2318, 0.25, 0.9987]], "relaxed_in": "r²SCAN+U (U = 1.7 eV on Mn)", "starting_structure": "a calculated one from the Alexandria database"}, "ground_state": {"method": "r²SCAN+U", "program": "dft", "energy_above_hull_meV_per_atom": 56, "band_gap_eV": 0.74, "band_gap_with_spin_orbit_eV": 0.74, "magnetic_order": "antiferromagnetic"}, "notes_on_the_results": {"notes": ["With 2% less and more volume (steps of 0.02 in ln V), and the shape and atoms relaxed, in the same magnetic order, the pressure changes by +2.97 and −2.72 GPa, which is a bulk modulus of 142 GPa. Each 1% of volume changes a by 0.43%, b by 0.26% and c by 0.31%.", "The r²SCAN+U gap changes by +11 meV when squeezed and by −9 meV when stretched, so dE/d ln V is −0.50 eV and dE/dP is 3.5 meV per GPa.", "The gap stays direct, so the least direct gap has nearly the same slope.", "The integral of the spin density's size, which is 0.69 μB per atom, changes by −0.15% when squeezed and by +0.14% when stretched, so d ln m/d ln V is 0.07.", "A slope of under 1 eV in the volume is within the method's error, so even its sign is unsure.", "The remaining notes are on the crystal's structure and ground state.", "The crystal lies 56 meV per atom above another structure of this formula, one built by analogy with a form of MgZnSnO₄, in space group Imma too but with its atoms arranged differently."]}, "run_times": {"this_property": ["r²SCAN+U relaxation in a fixed cell, 6 runs (28 atoms, 120 k-points, spin-polarised): from 19 s (1 step) to 43 s (4 steps) on 16 vCPUs (AMD EPYC), summing to 3.1 min.", "r²SCAN+U single point with band energies, 3 runs (28 atoms, 120 k-points, bands at 47 k-points, spin-polarised): 17 to 30 s each on 16 vCPUs (AMD EPYC), summing to 77 s.", "Together these used 70 vCPU-minutes."]}}